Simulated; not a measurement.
{"material": "amorphous Ga₀.₆Dy₀.₄O₁.₅ on GaN", "family": "amorphous insulators on GaN and silicon carbide", "design": {"channel": "GaN", "host": "Ga", "guest": "Dy", "share": 0.4, "nitrogen": 0}, "what": "one cell of amorphous Ga₀.₆Dy₀.₄O₁.₅", "formula": "Dy18Ga26O66", "method": "Quenched from the melt with the learned potential PET-MAD, which also gave the vibrations, and relaxed with its cell in r²SCAN (our DFT code). The gap with vibrations is from one snapshot, so its difference from the gap at rest is noisy. A gap is at Γ. It passes over one filled level for every 20 anions, and up to as many empty ones that are spread over fewer than ten atoms. The optical permittivity is from r²SCAN in VASP.", "check_against_measurements": {"summary": "Barriers for holes were compared with 18 photoemission values from three groups, mostly of simple oxides on GaN. A change of insulator within one group's values was 0.63 eV off, against 1.03 eV for predicting no change, but among the metal oxides alone it was hardly better than predicting no change. Barriers for electrons failed the same check (1.6 eV off, no better than no change), and oxynitrides, the interface's own dipole and the other properties are unchecked.", "properties": {"barrier for holes": {"bar": "missed, with an error in a change of 0.63 eV, where 0.5 was allowed and predicting no change gives 1.03", "least_change_taken_as_resolved": "0.65 eV"}}, "failed": {"barrier for electrons": "an error in a change of 1.63 eV, against a bar of 0.50 and 1.60 for predicting no change"}}, "known_limit": "Against 12 measured cases on GaN and SiC, ten of this method's conduction edges were within about 0.8 eV, as often high as low. MgO's was about 3 eV too low, and that of an oxide of Al and Ti 1.5 eV too high. So a change in the barrier for electrons between insulators was no better than predicting none. Where our DFT code holds a lanthanide's 4f shell in the core, it uses pslibrary's PAW files with an added f projector. That projector was set by agreement with VASP, so a repeat in VASP isn't wholly independent.", "caveats": ["The learned potential treated Dy as Y. DFT has Dy with its 4f shell in the core, so the edges leave out any 4f levels.", "By our own rule, a cell is partly crystallised if its cations' strongest Bragg peak is over half a perfect crystal's. Glassy ones have 0.15 to 0.4 of it, and some lie between.", "The hybrid's gaps of these glasses can miss those of real films by about 2 eV either way. Silica's is 9.9 eV against a measured 8.9 (Afanas'ev and Stesmans, 2000), and MgO's barriers on GaN are 2.3 eV for holes and 0.1 for electrons, against a measured 1.2 and 2.8 (Supardan and colleagues, 2019)."], "quench_ps": 14.7, "partly_crystallised": false, "density_g_cm3": 6.22, "optical_permittivity_zz": 3.44, "gap_ev": {"r2scan": 3.324, "hse06": 4.426, "dielectric_dependent_pbe0": 5.56, "dielectric_dependent_pbe0_with_vibrations": 5.461}, "cations": {"Dy": {"anions_around": 6.278, "median_bond_angstrom": 2.279}, "Ga": {"anions_around": 4.308, "median_bond_angstrom": 1.873}}, "largest_force_left_ev_angstrom": 0.034, "structure_from_learned_potential": {"lattice_angstrom": [[11.605, 0.0, 0.0], [0.0, 11.605, 0.0], [0.0, 0.0, 11.605]], "sites_fractional": [["Ga", 0.7216, 0.8055, 0.4747], ["O", 0.6909, 0.9012, 0.3527], ["O", 0.1136, 0.5154, 0.4331], ["Ga", 0.4774, 0.9024, 0.8649], ["Dy", 0.4637, 0.486, 0.5836], ["Ga", 0.4297, 0.3828, 0.039], ["O", 0.6187, 0.1856, 0.3805], ["Ga", 0.9434, 0.3561, 0.8871], ["Dy", 0.5277, 0.3404, 0.2952], ["O", 0.7211, 0.3497, 0.8136], ["Dy", 0.244, 0.7482, 0.7447], ["O", 0.1796, 0.6137, 0.1484], ["Ga", 0.0172, 0.8954, 0.7157], ["Dy", 0.4001, 0.161, 0.7824], ["Dy", 0.5785, 0.1561, 0.0631], ["Dy", 0.9083, 0.6443, 0.742], ["O", 0.5066, 0.0368, 0.2055], ["Ga", 0.097, 0.0967, 0.2349], ["Dy", 0.3155, 0.9621, 0.0835], ["O", 0.4793, 0.4801, 0.1579], ["O", 0.1463, 0.2618, 0.2444], ["O", 0.1757, 0.6228, 0.8886], ["O", 0.5277, 0.5167, 0.7658], ["Ga", 0.0432, 0.8592, 0.9696], ["O", 0.1447, 0.8593, 0.0923], ["O", 0.8837, 0.2833, 0.0129], ["Dy", 0.8586, 0.6786, 0.1207], ["O", 0.5739, 0.4633, 0.4259], ["O", 0.4162, 0.2624, 0.1402], ["O", 0.7572, 0.8461, 0.1294], ["O", 0.2899, 0.5592, 0.66], ["O", 0.061, 0.7536, 0.6539], ["O", 0.1207, 0.8888, 0.8324], ["Ga", 0.2909, 0.1965, 0.2121], ["Ga", 0.5515, 0.6165, 0.3892], ["Ga", 0.9148, 0.1202, 0.0101], ["O", 0.9335, 0.2974, 0.7387], ["O", 0.9292, 0.4003, 0.3181], ["O", 0.4568, 0.073, 0.5095], ["O", 0.8582, 0.8725, 0.7285], ["Dy", 0.1002, 0.2043, 0.6985], ["O", 0.3415, 0.4785, 0.9602], ["O", 0.9733, 0.5176, 0.1158], ["O", 0.9687, 0.7168, 0.9717], ["Ga", 0.7625, 0.9335, 0.997], ["Ga", 0.5693, 0.3679, 0.803], ["O", 0.9462, 0.5134, 0.8646], ["O", 0.5346, 0.6525, 0.9881], ["Ga", 0.9965, 0.0924, 0.4777], ["O", 0.3332, 0.3698, 0.5047], ["Dy", 0.0967, 0.45, 0.2491], ["O", 0.4524, 0.0351, 0.9618], ["O", 0.1196, 0.3964, 0.6563], ["Dy", 0.8693, 0.9321, 0.2923], ["O", 0.75, 0.0886, 0.0259], ["O", 0.3922, 0.8023, 0.1428], ["Ga", 0.8192, 0.9906, 0.6142], ["O", 0.4416, 0.988, 0.7361], ["O", 0.244, 0.2557, 0.832], ["O", 0.6559, 0.2965, 0.1683], ["O", 0.8356, 0.0651, 0.46], ["O", 0.9168, 0.5792, 0.5705], ["O", 0.9577, 0.0815, 0.1622], ["Dy", 0.4796, 0.8959, 0.5795], ["O", 0.27, 0.1538, 0.6311], ["O", 0.4492, 0.8541, 0.3868], ["O", 0.9172, 0.9552, 0.9612], ["O", 0.3129, 0.8046, 0.5815], ["O", 0.6809, 0.8998, 0.606], ["Ga", 0.7233, 0.1796, 0.4917], ["Ga", 0.3272, 0.7573, 0.427], ["Ga", 0.1301, 0.7519, 0.2135], ["Ga", 0.2122, 0.4655, 0.5479], ["O", 0.0989, 0.3852, 0.9537], ["O", 0.182, 0.7597, 0.3639], ["Dy", 0.8229, 0.3782, 0.1596], ["Ga", 0.4947, 0.0811, 0.3573], ["O", 0.5068, 0.2902, 0.9293], ["Dy", 0.3321, 0.6633, 0.0282], ["O", 0.5305, 0.7764, 0.7542], ["Dy", 0.2286, 0.4511, 0.8137], ["O", 0.7324, 0.6779, 0.7984], ["O", 0.7342, 0.1241, 0.6525], ["O", 0.2485, 0.0428, 0.2469], ["Dy", 0.951, 0.4018, 0.5093], ["Ga", 0.6951, 0.8281, 0.7541], ["O", 0.9705, 0.7549, 0.2584], ["Dy", 0.5549, 0.8491, 0.2279], ["O", 0.0421, 0.2322, 0.5141], ["O", 0.7802, 0.3178, 0.5436], ["Ga", 0.7846, 0.2701, 0.6988], ["O", 0.4838, 0.304, 0.6833], ["O", 0.8783, 0.8288, 0.4729], ["O", 0.0404, 0.0069, 0.3587], ["O", 0.227, 0.142, 0.0604], ["Ga", 0.0523, 0.5672, 0.9822], ["O", 0.3849, 0.2096, 0.3512], ["O", 0.7402, 0.5364, 0.0989], ["O", 0.6091, 0.6666, 0.2509], ["Ga", 0.5926, 0.5798, 0.1169], ["Ga", 0.5796, 0.645, 0.8368], ["Dy", 0.0212, 0.7039, 0.4683], ["O", 0.3973, 0.6136, 0.4337], ["O", 0.3469, 0.8109, 0.9018], ["O", 0.6508, 0.9019, 0.8896], ["Ga", 0.3526, 0.2063, 0.512], ["O", 0.6196, 0.695, 0.5089], ["O", 0.0315, 0.1542, 0.8965], ["O", 0.9919, 0.0288, 0.6316], ["Ga", 0.1532, 0.2318, 0.9619]]}, "structure_after_r2scan": {"lattice_angstrom": [[11.853, 0.027, -0.143], [0.027, 11.586, 0.11], [-0.143, 0.11, 11.266]], "sites_fractional": [["Ga", 0.7206, 0.8118, 0.465], ["O", 0.6872, 0.9038, 0.3362], ["O", 0.1025, 0.5161, 0.4084], ["Ga", 0.5003, 0.8767, 0.8866], ["Dy", 0.4434, 0.5027, 0.5768], ["Ga", 0.4223, 0.3795, 0.0281], ["O", 0.6113, 0.1953, 0.4009], ["Ga", 0.9826, 0.3455, 0.9149], ["Dy", 0.5171, 0.3343, 0.2964], ["O", 0.7025, 0.3408, 0.816], ["Dy", 0.2432, 0.7567, 0.7461], ["O", 0.1676, 0.6099, 0.1362], ["Ga", 0.0174, 0.8901, 0.7076], ["Dy", 0.3728, 0.1613, 0.7922], ["Dy", 0.5742, 0.146, 0.0685], ["Dy", 0.9181, 0.6365, 0.7417], ["O", 0.5087, 0.0633, 0.2274], ["Ga", 0.092, 0.0866, 0.2396], ["Dy", 0.3046, 0.9406, 0.0528], ["O", 0.4743, 0.4833, 0.1446], ["O", 0.1462, 0.2425, 0.242], ["O", 0.186, 0.6381, 0.8955], ["O", 0.5276, 0.5097, 0.7558], ["Ga", 0.0325, 0.8657, 0.9634], ["O", 0.1336, 0.8593, 0.0885], ["O", 0.8811, 0.2841, 0.0166], ["Dy", 0.8604, 0.6764, 0.1155], ["O", 0.553, 0.4691, 0.4196], ["O", 0.3918, 0.2718, 0.1441], ["O", 0.7806, 0.8461, 0.1225], ["O", 0.2717, 0.5678, 0.6503], ["O", 0.0643, 0.7499, 0.6513], ["O", 0.1203, 0.8928, 0.8307], ["Ga", 0.2947, 0.1875, 0.2338], ["Ga", 0.5563, 0.6254, 0.3891], ["Ga", 0.9127, 0.1232, 0.0148], ["O", 0.9385, 0.2981, 0.7607], ["O", 0.9234, 0.387, 0.3033], ["O", 0.4686, 0.0921, 0.5489], ["O", 0.8635, 0.8576, 0.7215], ["Dy", 0.0937, 0.2091, 0.6903], ["O", 0.3435, 0.4783, 0.9362], ["O", 0.9631, 0.5153, 0.0988], ["O", 0.9653, 0.7189, 0.9573], ["Ga", 0.7662, 0.9395, 0.9914], ["Ga", 0.5552, 0.3548, 0.7901], ["O", 0.008, 0.5015, 0.8566], ["O", 0.5369, 0.6599, 0.9795], ["Ga", 0.9865, 0.0884, 0.4753], ["O", 0.3224, 0.3833, 0.4919], ["Dy", 0.0849, 0.4294, 0.2236], ["O", 0.5035, 0.9518, 0.0327], ["O", 0.107, 0.3987, 0.6369], ["Dy", 0.8663, 0.9269, 0.2854], ["O", 0.747, 0.0909, 0.0306], ["O", 0.3641, 0.7905, 0.1637], ["Ga", 0.8174, 0.992, 0.6216], ["O", 0.448, 0.9918, 0.7815], ["O", 0.2216, 0.2791, 0.8199], ["O", 0.6412, 0.2939, 0.1655], ["O", 0.8296, 0.0648, 0.4595], ["O", 0.9229, 0.5787, 0.5663], ["O", 0.9533, 0.0722, 0.1675], ["Dy", 0.4802, 0.915, 0.609], ["O", 0.261, 0.1544, 0.6307], ["O", 0.4483, 0.9004, 0.3981], ["O", 0.9147, 0.9685, 0.9455], ["O", 0.3173, 0.8289, 0.5885], ["O", 0.6819, 0.9016, 0.6024], ["Ga", 0.7274, 0.1857, 0.5013], ["Ga", 0.3319, 0.789, 0.4284], ["Ga", 0.1368, 0.75, 0.2131], ["Ga", 0.1992, 0.4705, 0.5315], ["O", 0.1224, 0.3667, 0.0136], ["O", 0.1881, 0.766, 0.367], ["Dy", 0.8047, 0.3764, 0.154], ["Ga", 0.4956, 0.0767, 0.3878], ["O", 0.4936, 0.2766, 0.9233], ["Dy", 0.3377, 0.6504, 0.0304], ["O", 0.5388, 0.7704, 0.7529], ["Dy", 0.2012, 0.4656, 0.8069], ["O", 0.7397, 0.6609, 0.7948], ["O", 0.7454, 0.1267, 0.6651], ["O", 0.2385, 0.0428, 0.2057], ["Dy", 0.9482, 0.403, 0.4973], ["Ga", 0.7051, 0.8127, 0.746], ["O", 0.9781, 0.7459, 0.2543], ["Dy", 0.5338, 0.8694, 0.2182], ["O", 0.0297, 0.2303, 0.5048], ["O", 0.7877, 0.322, 0.5527], ["Ga", 0.7935, 0.2747, 0.7151], ["O", 0.4548, 0.3052, 0.6719], ["O", 0.8766, 0.8239, 0.4602], ["O", 0.044, 0.9966, 0.3667], ["O", 0.2962, 0.1169, 0.9706], ["Ga", 0.0662, 0.5884, 0.9934], ["O", 0.3815, 0.2015, 0.3706], ["O", 0.7328, 0.5431, 0.1082], ["O", 0.5917, 0.6837, 0.2437], ["Ga", 0.5878, 0.5863, 0.1174], ["Ga", 0.5878, 0.6318, 0.8294], ["Dy", 0.0208, 0.7029, 0.4581], ["O", 0.4106, 0.6506, 0.443], ["O", 0.3518, 0.8042, 0.9066], ["O", 0.668, 0.8947, 0.8772], ["Ga", 0.3653, 0.2259, 0.5379], ["O", 0.6454, 0.6852, 0.5058], ["O", 0.0433, 0.1641, 0.9235], ["O", 0.9867, 0.0302, 0.6356], ["Ga", 0.1815, 0.2227, 0.9702]]}, "run_times": ["r²SCAN and HSE06 on the channel's crystal in our DFT code (4 atoms): 11 s on 16 vCPUs (Intel Xeon).", "melt, quench and vibrations of the glass with PET-MAD, 6 runs (110 atoms): 1,735 to 2,980 s each on 4 vCPUs (AMD EPYC).", "r²SCAN relaxation of the glass in our DFT code, 6 runs (110 atoms): 299 to 1,157 s each on 16 vCPUs (Intel Xeon).", "levels of the glass in our DFT code, once with HSE06 and twice with dielectric-dependent PBE0, 6 runs (110 atoms): 525 to 899 s each on 16 vCPUs (Intel Xeon).", "melt and quench of the insulator on the channel with PET-MAD, 10 runs (297 atoms): 724 to 2,977 s each on 16 vCPUs (AMD EPYC, Intel Xeon).", "r²SCAN relaxation of the stack in our DFT code, 10 runs (387 atoms): 393 to 1,155 s each on 16 vCPUs (Intel Xeon)."]}